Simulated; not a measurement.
{"formula": "Y2MgHfO6", "space_group": "P2_1/c", "property": "refractive index and optical absorption", "method": {"name": "r²SCAN by independent particles, moved to HSE06's gap, without excitons, local fields, phonons or spin–orbit coupling", "program": "dft", "known_error": "In our tests on 54 crystals with direct gaps over 1.2 eV, it missed the refractive index measured below the gap by 3% on average, while Abbe numbers were about a quarter too high, and absorption near the edge was often only half the measured."}, "notes": ["The onsets share the error of HSE06's gap. In our tests on 19 crystals other than halides to which it gave over 6 eV, HSE06 missed the measured gap, mostly an edge of absorption, by 0.65 eV on average, and was usually too narrow.", "Coordinates of k are in the reciprocal axes of the conventional cell.", "The remaining notes are on the crystal's structure and ground state.", "The gap in r²SCAN is typically 20 to 30% too narrow, by our tests."], "values": {"refractive_index_at_long_wavelengths": 1.95, "electronic_permittivity": 3.81, "refractive_index_at_589_nm": 1.98, "refractive_index_at_589_nm_by_polarisation": {"at 19° from c": 1.95, "along b": 1.99, "at 14° from a": 2.0}, "birefringence_at_long_wavelengths": 0.046, "birefringence_at_589_nm": 0.049, "abbe_number": 49, "onset_of_direct_absorption_at_1_per_μm_eV": 6.74, "onset_above_band_gap_eV": 0.32, "onset_of_direct_absorption_at_10_per_μm_eV": 7.04, "direct_absorption_at_589_nm_per_μm": 0, "efficiency_of_an_ideal_solar_cell_0.5_μm_thick_by_direct_absorption_percent": 0.0}, "structure": {"cell": {"a": 5.397, "b": 5.677, "c": 9.487, "beta": 123.67}, "sites": [["Y", "4e", 0.225, 0.0629, 0.7466], ["Mg", "2a", 0, 0, 0], ["Hf", "2d", 0.5, 0, 0.5], ["O", "4e", 0.1295, 0.1941, 0.4373], ["O", "4e", 0.2372, 0.6985, 0.4295], ["O", "4e", 0.3808, 0.0547, 0.2526]], "relaxed_in": "r²SCAN", "starting_structure": "a guess, made by putting other elements into a known structure and scaling its cell"}, "ground_state": {"method": "r²SCAN", "program": "dft", "energy_above_hull_meV_per_atom": 37, "magnetic_order": "none"}, "notes_on_the_results": {"notes": ["Every transition is moved up by 1.11 eV, which makes the least direct gap 6.70 eV, as in HSE06. The band gap in HSE06 is 6.41 eV, and without phonons nothing is absorbed between the two.", "The transition across r²SCAN's least direct gap, at the zone-boundary point k = (0.5, 0, 0), is weak: its Kane energy 2|p|²/m is 0.51 eV, as a mean over polarisations. The first transition at that point whose mean Kane energy is 1 eV or more lies 0.51 eV higher.", "Some polarisation reaches 1 per μm at 6.70 eV, and at 6.87 eV all of them do, a spread of 0.18 eV. The first polarisation lies along b and the last along a, 90° apart.", "Up to 14 eV, the mean ε₂, smoothed by 0.1 eV, has a peak of 6.3 at 8.8 eV."]}, "run_times": {"this_property": ["HSE06 single point with band energies (20 atoms, 24 k-points, bands at 5 k-points): 28 s on 16 vCPUs (AMD EPYC).", "r²SCAN single point with independent-particle optics, 2 runs (20 atoms, 72 k-points): 29 s (1 k-point for the optics, 69 empty bands) and 9.3 min (89 empty bands, k·p interpolation between the k-points) on 4 vCPUs (AMD EPYC).", "Together these used 47 vCPU-minutes."]}}